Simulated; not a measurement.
{"formula": "AsPO4", "space_group": "Pnma", "property": "spin–orbit splittings at the band edges", "method": {"name": "r²SCAN with spin–orbit coupling", "program": "our DFT code", "known_error": "In our tests on 11 semiconductors with no atom heavier than tellurium, r²SCAN's split-off energies were typically 5% under the measured ones (in Carrier and Wei, arXiv:cond-mat/0403409), while its gaps are usually too narrow, and its spin splittings have had only one test against measurement (Sakano et al., arXiv:1205.3005)."}, "notes": ["The bands, and so the gap, were made self-consistent with spin–orbit coupling, with no atom moved.", "The crystal has an inversion, which with time reversal keeps every level twofold, so no band's spins are split.", "Coordinates of k are in the reciprocal axes of the conventional cell.", "The remaining notes are on the crystal's structure and ground state.", "The gap in r²SCAN+rVV10 is typically 20 to 30% too narrow, by our tests."], "structure": {"cell": {"a": 8.301, "b": 5.04, "c": 7.107}, "sites": [["As", "4c", 0.2495, 0.25, 0.1998], ["P", "4c", 0.0781, 0.25, 0.819], ["O", "4c", 0.2333, 0.25, 0.9457], ["O", "4c", 0.4208, 0.25, 0.5826], ["O", "8d", 0.0971, 0.0043, 0.6863]], "relaxed_in": "r²SCAN+rVV10", "starting_structure": "a measured one from the Crystallography Open Database"}, "values": {"r²SCAN_gap_without_the_coupling_eV": 5.46, "r²SCAN_gap_with_the_coupling_eV": 5.45, "valence_top_at": "Γ", "conduction_bottom_at": "near k = (0, 0.39, 0.3)", "valence_spin_splitting_meV": 0, "valence_spin_splitting_coefficient_α_eV_Å": 0, "conduction_spin_splitting_meV": 0, "conduction_spin_splitting_coefficient_α_eV_Å": 0}, "ground_state": {"method": "r²SCAN+rVV10", "program": "our DFT code", "energy_above_hull_meV_per_atom": 0, "magnetic_order": "none"}, "notes_on_the_results": {"notes": ["Without the coupling, neither edge is a threefold level that lies clear of the other bands, so no split-off energy is given.", "The remaining notes are on the crystal's structure and ground state.", "An estimate puts this formula's other structure higher. It rests on a stored DFT result in VASP's r²SCAN+D4, shifted by a fit to the scale of our DFT code's r²SCAN+rVV10. Only the shift depends on a structure that a learned potential relaxed."]}, "run_times": {"this_property": ["Our DFT code, r²SCAN single point (24 atoms, 36 k-points): 7 s on 4 vCPUs (AMD EPYC).", "Our DFT code, r²SCAN single point (24 atoms, 144 k-points): 7 s on 16 vCPUs (AMD EPYC).", "Our DFT code, r²SCAN single point with band energies, 2 runs (24 atoms, 36 k-points): 6 s (bands at 47 k-points) and 10 s (bands at 81 k-points) on 16 vCPUs (AMD EPYC).", "Our DFT code, r²SCAN single point with band energies (24 atoms, 36 k-points, bands at 14 k-points): 10 s on 4 vCPUs (AMD EPYC).", "Our DFT code, r²SCAN+SOC single point with band energies (24 atoms, 36 k-points, with a search for the band edges): 7.8 min on 16 vCPUs (AMD EPYC).", "Together these used 2.2 vCPU-hours."]}}